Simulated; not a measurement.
{"formula": "MgMnAsO6", "space_group": "P-31c", "property": "lattice thermal conductivity", "of": {"temperature_K": 600}, "method": {"name": "the phonons' Boltzmann equation with three-phonon, four-phonon and isotope scattering but none by electrons or spins, and wave-like tunnelling between branches, on forces from r²SCAN+U", "program": "The DFT code, phono3py 4.13 and FourPhonon 1.3, with our own scripts for the force constants", "known_error": "In our test on six metals, against the lattice's part in published calculations that have the electrons' scattering, three came within 15% and three were about 2 to 4 times too high, and four carbides and nitrides that we checked for their high values were 4 to 9 times too high."}, "notes": ["The crystal is taken as perfectly ordered, and any mixing of its elements on one kind of site, as in a solid solution, would usually lower the conductivity, and greatly if their masses differ widely.", "The conductivity is a mean over directions, for the perfect lattice as it is at 0 K, whether or not that survives to this temperature.", "The force constants were fitted to the forces in 78 randomly displaced supercells, without the long-range forces of Born charges, which need a gap.", "The forces are those of the ferromagnetic state that was calculated, at 0 K. Heat that the spins carry is left out, and so is their scattering of phonons. That scattering would lower the lattice's part, above all where the spins are disordered.", "The strongest bonds set the cubic forces' share, which says little of a loosely held atom.", "The carriers' medians are weighted by the heat that each mode carries, and that of the free path needn't be the product of the other two. These medians follow whichever modes still carry the heat, so more scattering can raise them.", "Branches are counted from the lowest at each wavevector.", "The phonons' mesh has 405 wavevectors, and a listed mode's share of the heat is that of all its equivalent wavevectors together. The modes nearest Γ also stand for the longer waves that the mesh misses, so their shares, and those of the lowest frequencies, depend on the mesh.", "Tunnelling between branches is in the conductivity, and is left out of the shares of the heat and of the medians.", "The heat capacity and the diffusivity too are the vibrations' alone.", "The supercells' electrons are smeared by 0.2 eV, which weakens any anomaly that comes from the Fermi surface.", "Wavevectors q are in the reciprocal axes of the conventional cell.", "The remaining notes are on the crystal's structure and ground state.", "r²SCAN+U can choose the wrong magnetic order, or give one to a crystal that really has none."], "caution": "Some of these results are doubtful; see the notes after them.", "values": {"conductivity_W_per_m_K": 3.9, "conductivity_by_axis_W_per_m_K": {"a": 4.6, "b": 4.6, "c": 2.4}, "isotopically_pure_conductivity_W_per_m_K": 3.9, "conductivity_in_100_nm_grains_W_per_m_K": 3.3, "conductivity_by_axis_within_one_100_nm_grain_W_per_m_K": {"a": 3.9, "b": 3.9, "c": 2.0}, "frequency_below_which_heat_is_carried_in_100_nm_grains_cm-1": {"50%": 115, "90%": 230}, "percent_of_heat_by_the_lowest_three_branches_in_100_nm_grains": 51, "lattice_thermal_diffusivity_mm2_per_s": 1.0, "isochoric_heat_capacity_MJ_per_m3_K": 3.81, "heat_carriers": {"median_free_path_nm": 9.4, "median_speed_km_per_s": 3.7, "median_lifetime_ps": 2.4, "percent_of_heat_capacity_that_carries_half_the_heat": 1.0}, "frequency_below_which_heat_is_carried_cm-1": {"50%": 101, "90%": 203}, "percent_of_heat_by_frequency_cm-1": {"0 to 50": 16, "50 to 100": 33, "100 to 150": 26, "150 to 200": 14, "200 to 250": 4, "250 to 300": 2, "300 to 350": 1, "over 350": 4}, "percent_of_heat_by_branch": {"1": 14, "2": 21, "3": 21, "4": 7, "5": 14, "6": 9, "7 to 54": 14}, "modes_that_carry_the_most_heat": [{"branch": 3, "at": "q = (1/9, 0, 0)", "equivalent_wavevectors": 6, "frequency_cm-1": 73, "speed_km_per_s": 8.0, "lifetime_ps": 8.2, "percent_of_heat": 9.8}, {"branch": 3, "at": "q = (1/9, 0, 1/5)", "equivalent_wavevectors": 12, "frequency_cm-1": 82, "speed_km_per_s": 6.9, "lifetime_ps": 3.3, "percent_of_heat": 4.9}, {"branch": 2, "at": "q = (1/9, 0, 0)", "equivalent_wavevectors": 6, "frequency_cm-1": 40, "speed_km_per_s": 4.4, "lifetime_ps": 13, "percent_of_heat": 4.8}, {"branch": 1, "at": "q = (1/9, 0, 1/5)", "equivalent_wavevectors": 12, "frequency_cm-1": 46, "speed_km_per_s": 3.7, "lifetime_ps": 8.9, "percent_of_heat": 3.9}, {"branch": 3, "at": "q = (0, 0, 1/5)", "equivalent_wavevectors": 2, "frequency_cm-1": 46, "speed_km_per_s": 5.9, "lifetime_ps": 15, "percent_of_heat": 3.0}, {"branch": 2, "at": "q = (1/9, 0, 1/5)", "equivalent_wavevectors": 12, "frequency_cm-1": 48, "speed_km_per_s": 4.1, "lifetime_ps": 5.6, "percent_of_heat": 2.9}, {"branch": 4, "at": "q = (1/9, 1/9, 0)", "equivalent_wavevectors": 6, "frequency_cm-1": 122, "speed_km_per_s": 7.0, "lifetime_ps": 3.0, "percent_of_heat": 2.0}, {"branch": 5, "at": "q = (1/9, 1/9, 1/5)", "equivalent_wavevectors": 6, "frequency_cm-1": 127, "speed_km_per_s": 6.6, "lifetime_ps": 3.6, "percent_of_heat": 2.0}], "heat_capacity_weighted_anharmonic_linewidth_percent_of_frequency": 3.9, "cubic_forces_at_classical_thermal_displacements_percent_of_harmonic": 22, "four_phonon_percent_of_heat_carrying_phonons_scattering": 5, "tunnelling_percent_of_conductivity": 12}, "structure": {"cell": {"a": 4.84, "c": 8.797}, "sites": [["Mg", "2b", 0, 0, 0], ["Mn", "2c", "1/3", "2/3", 0.25], ["As", "2d", "2/3", "1/3", 0.25], ["O", "12i", 0.0092, 0.3625, 0.6361]], "relaxed_in": "r²SCAN+U (U = 1.7 eV on Mn)", "starting_structure": "a calculated one from the Alexandria database"}, "ground_state": {"method": "r²SCAN+U", "program": "dft", "energy_above_hull_meV_per_atom": 100, "magnetic_order": "ferromagnetic"}, "notes_on_the_results": {"notes": ["In r²SCAN+U the crystal has no gap, or one of under 0.1 eV. Heat that electrons carry, which is most of a good metal's, is left out, and so is their scattering of phonons. In our test, InAs, InSb and black phosphorus, whose calculated gaps are under 0.1 eV, came within 13% of their measured conductivities. Cu, TiC and θ-TaN came within 15% of the lattice's part in published calculations that have that scattering, but W was 4 times as high. Al was about 2 to 3.5 times as high as published even without it. TiN, HfN, TaC and NbC, which were checked for their high values, were 4 to 9 times as high as published lattice parts.", "The conductivity would be 5% higher without four-phonon scattering, and unchanged in the relaxation-time approximation.", "Our own correction for the longest sound waves, which phono3py's mesh samples poorly, gives 12% of the conductivity.", "The grains' walls are taken to scatter every phonon. The conductivity in grains includes 0.47 W/(m K) of tunnelling, which was calculated again with the walls' scattering added to the modes' widths. The values by axis within one grain include tunnelling.", "Tunnelling isn't calculated again for the mean values without four-phonon scattering and with one isotope of each element, but is held at 0.47 W/(m K).", "By the fitted force constants, the lowest optical mode at Γ is 90 cm⁻¹, moving the atoms mostly perpendicular to c, with 42% of its kinetic energy on As, 33% on O and 25% on Mn; and the lowest mode of the waves that double the cell, at A, is 62 cm⁻¹, moving the atoms mostly perpendicular to c, with 36% of its kinetic energy on As, 36% on O and 23% on Mn. A mode can be low because its atoms are heavy, so these shares needn't show which atom is held most loosely.", "A separate calculation of its harmonic spectrum, by frozen waves, found no imaginary mode at its own wavevectors.", "The remaining notes are on the crystal's structure and ground state.", "The crystal comes out as a metal with its U, which suits insulators: a U favours moments, and an order of charges or orbitals that would open a gap can be missed."]}, "run_times": {"this_property": ["Drawing of randomly displaced supercells: 3 s on 4 vCPUs (AMD EPYC).", "r²SCAN+U single point, 82 runs (spin-polarised): from 29 s (54 atoms, 3×3×3 k-mesh) to 3.2 min (90 atoms, 48 k-points) on 16 vCPUs, summing to 1.7 h.", "phono3py and FourPhonon, phonon Boltzmann transport with three-phonon scattering and randomly sampled four-phonon processes, after a fit of force constants to given forces (18 atoms, 405 three-phonon q-points): 4.5 min on 16 vCPUs (AMD EPYC).", "Together these used 29 vCPU-hours."]}}